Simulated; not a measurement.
{"formula": "Ir2ZnIn", "space_group": "Fm-3m", "property": "relaxed structure and formation energy", "method": {"name": "r²SCAN", "program": "our DFT code", "known_error": "On alloys and other crystals with few anions or none in our tests, it missed measured formation enthalpies by 0.05 eV per atom and volumes by 1.5% on average. Its competing phases and elements may have used any of our builds. Put on one zero, their energies agreed within 0.13 meV per atom in nine of ten, but about one magnetic run in fifty ended in another state."}, "notes": ["A learned potential took the relaxation's first steps, and DFT finished it. No distortion of lower symmetry was looked for, except any that an order of spins or orbitals brings, so the crystal may be unstable against one.", "The values with spin–orbit coupling rest on a further run, with no atom moved. All the others leave it out. In our tests on six compounds, our DFT code and VASP differed by 0.01 eV per atom on average in the coupling's effect on the formation energy.", "The hull is built from a list of measured and predicted phases of these elements, in the same method. Most of those were relaxed by a learned potential and then loosely by DFT, which in a few left the potential's cell as it was.", "In our tests the cohesive energies of 22 transition metals missed by 0.4 eV per atom on average, and a compound carries its elements' errors in proportion.", "The states at the Fermi level are averaged over about 0.1 eV.", "The formation energy is relative to fcc Ir, hcp Zn and tetragonal In.", "Our list of phases has no other structure of this formula, so none was compared."], "structure": {"cell": {"a": 6.24}, "sites": [["Ir", "8c", 0.25, 0.25, 0.25], ["Zn", "4a", 0, 0, 0], ["In", "4b", 0.5, 0.5, 0.5]], "relaxed_in": "r²SCAN", "before_relaxation": {"source": "a calculated one from the Alexandria database", "space_group": "Fm-3m", "cell": {"a": 6.304}, "sites": [["Ir", "8c", 0.25, 0.25, 0.25], ["Zn", "4a", 0, 0, 0], ["In", "4b", 0.5, 0.5, 0.5]]}}, "values": {"formation_energy_eV_per_atom": -0.173, "energy_above_hull_meV_per_atom": 64, "cohesive_energy_eV_per_atom": 4.7, "band_gap_eV": 0.0, "states_at_fermi_level_per_eV_per_atom": 0.25, "unenhanced_sommerfeld_coefficient_mJ_per_K2_per_mol_of_atoms": 0.58, "density_g_per_cm3": 15.44, "volume_Å3_per_atom": 15.18, "magnetic_order": "none", "formation_energy_with_spin_orbit_eV_per_atom": -0.146, "band_gap_with_spin_orbit_eV": 0.0, "states_at_fermi_level_with_spin_orbit_per_eV_per_atom": 0.27, "dimensions_of_bonding": 3, "is_polar": false, "nearest_neighbours_Å": {"Ir–In": 2.7, "Ir–Zn": 2.7}, "neighbours": {"Ir": "4 In at 2.70 Å, 4 Zn at 2.70 Å and 6 Ir at 3.12 Å", "Zn": "8 Ir at 2.70 Å and 6 In at 3.12 Å", "In": "8 Ir at 2.70 Å and 6 Zn at 3.12 Å"}, "lowest_mixture_of_other_formulas": [{"formula": "Ir2ZnIn2", "space_group": "Immm", "share_of_atoms": 0.625, "formation_energy_eV_per_atom": -0.282, "structure_is_from": "Alexandria"}, {"formula": "Ir3Zn", "space_group": "Imm2", "share_of_atoms": 0.25, "formation_energy_eV_per_atom": -0.122, "structure_is_from": "OQMD"}, {"formula": "IrZn", "space_group": "C2/m", "share_of_atoms": 0.125, "formation_energy_eV_per_atom": -0.24, "structure_is_from": "OQMD"}], "energy_above_that_mixture_meV_per_atom": 64}, "notes_on_the_results": {"notes": ["The relaxed crystal is itself among the listed phases, one built by analogy with a form of Rh₂ZnIn.", "No lower state came from starting with parallel spins."]}, "run_times": {"relaxation_and_ground_state": ["The learned potential PET-MAD, first guess at the structure, which DFT may not use (4 atoms): 12 s on 4 vCPUs (Intel Xeon).", "Our DFT code, r²SCAN single point, 4 runs (4 atoms): from 2 s (8×8×8 k-mesh, light settings) to 3 s (8×8×8 k-mesh, spin-polarised, light settings) on 4 vCPUs (AMD EPYC), summing to 11 s.", "Our DFT code, r²SCAN relaxation, 2 runs (4 atoms, 4 steps): 4 s (9×9×9 k-mesh) and 7 s (15×15×15 k-mesh) on 4 vCPUs (AMD EPYC).", "Our DFT code, r²SCAN single point with band energies (4 atoms, 9×9×9 k-mesh, bands at 132 k-points): 5 s on 4 vCPUs (AMD EPYC).", "Our DFT code, r²SCAN single point with density of states (4 atoms, 13×13×13 k-mesh): 6 s on 4 vCPUs (AMD EPYC).", "Our DFT code, r²SCAN+SOC single point with density of states (4 atoms, 13×13×13 k-mesh): 9 s on 16 vCPUs (Intel Xeon).", "Together these used 5.4 vCPU-minutes."]}}